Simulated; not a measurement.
{"subject": "A step of wet etching: the Zr–O bond of Zr(OH)₃–OZr(OH)₃, attacked in water by OH⁻, with 6 further water molecules", "context": "The cluster is a free molecule that stands for one site of ZrO₂, with no lattice to hold it. A metal starts with at most four neighbours here, fewer than it has in many solids, and so may react far more easily than its film. Its levels include its uptake of water, which is taken to be fast, so they aren't like for like with a nonmetal's. It can take up only the case's own few waters, which it shares with any second metal, so it may still have too few. The etchant is met in TMAH, KOH and ammonia baths. Clusters and etchants are crossed systematically, so this needn't be a workable etch, and one step's rate isn't a film's etch rate.", "cluster_smiles": "[OH][Zr]([OH])([OH])[O:2][Zr:1]([OH])([OH])[OH]", "etchant_smiles": "[OH-:3]", "numbered_atoms": "1 is the centre, 2 leaves it, and 3 or an atom like it attacks. Protons on N, O, S and halogens are free to move, so the names are of the starting forms.", "total_charge": -1, "method": {"search": "A learned potential (OrbMol-v2), with a correction for the solvent that we fitted to DFT, searched at random for the complexes, intermediates and saddles, with protons passing directly or by way of the other molecules. It kept only paths on which the named etchant breaks the named bond, though a water may bind the centre too, and which leave the cluster's other bonds whole. So an attack by another of the molecules, on another bond or on a capping group may be faster. It also left out structures with a further bridge to a metal, which can be much lower. Most of that search ran on a quicker network that we taught to copy the potential, which then refined the lowest. A second search tried more of the waters on each metal, and other ways of sharing them and their protons, at the minima and saddles of the likelier paths, and a third did so again at those that then seemed to decide the barrier. DFT converged those that seemed clearly lower, and ωB97M-V chose among them. B3LYP-D4 binds each of a metal's ligands about 10 kJ/mol more weakly than ωB97M-V. That, and its liking for H₃O⁺, were then allowed for in choosing those forms, the paths and the side wells. All structures are closed shells, so no path by way of radicals, or of the solid's own electrons and holes, was searched.", "structures_and_vibrations": "B3LYP-D4 in PySCF, in a C-PCM continuum of water with SMD's radii (but at least 2 Å for metals), then converged the lowest candidates, followed each saddle downhill to both its ends by relaxations in short steps, and gave the vibrations, by differences of its forces. Its basis is def2-SVP on H to F, and def2-TZVP on heavier atoms without the main groups' f functions, with diffuse functions on N, chalcogens and halogens. Every structure, vibration and energy here is from DFT or beyond. ", "energies": "Final energies are single points by PySCF, in the def2-TZVPD basis with density fitting, in SMD's continuum of water at 25 °C, with SMD18's radii for Br and I and at least 2 Å for each metal. Elements past Kr have def2's scalar-relativistic core potentials, and there is no other relativity, no spin–orbit coupling and no counterpoise correction. The second continuum is C-PCM, with 1.2 times the van der Waals radii (1.32 Å for H, and at least 2.4 Å for metals) and no surface tensions. The values in a vacuum are on the same structures. There most ions with two or more negative charges don't bind their last electrons, which only the basis holds in. CCSD(T) is a composite estimate of its basis limit in a vacuum, with ωB97M-V's solvation energy added: Hartree–Fock in quadruple zeta, MP2's correlation extrapolated from triple and quadruple zeta (both by PySCF), and Psi4's DLPNO-CCSD(T) less its local MP2 in triple zeta, with its normal cut-offs, but for a tight one on pairs and looser ones on triples. The bases are jun-cc-pV(n+d)Z for H, B to F and Al to Cl, cc-pwCVnZ for the d block, and aug-cc-pwCVnZ less its highest diffuse shell for the heavier p block, with core potentials from Cu on. The d block's outer cores and the heavier p block's d shells are correlated, and other cores are frozen. On 14 small reactions of ours, the local approximation was 0.014 eV (0.6% of their mean size) from canonical CCSD(T) on average, and at most 0.04 eV (3%), and bound every complex a little too weakly. ωB97M-V was repeated in def2-QZVPPD, as a check of the basis. Psi4 repeated ωB97M-V as a second code, with PCMSolver's IEF-PCM on the same spheres, in the median of five tilings. It began from PySCF's orbitals in a small basis, and took from PySCF SMD's surface tensions and any core potentials' integrals.", "charges_and_bond_orders": "Charges, Wiberg's bond orders (both in intrinsic atomic orbitals) and frontier levels are ωB97M-V's in SMD. Atoms are numbered by their lines in that point's own structure, and angles are in degrees.", "free_energies": "A free energy adds to each method's energy the zero-point and thermal terms of a rigid rotor and harmonic oscillator, with Grimme's free-rotor entropy for soft modes, at 1 mol/L. Each state is the lowest arrangement that was found for it, with no symmetry number or entropy of conformers, so values are for one bond. Changes of conformer and of hydrogen bonds, the moves of protons away from an intermediate's centre or within the reactants' and products' complexes, and a metal's uptake of water are all taken to be fast.", "barriers_and_rates": "The barrier is the largest rise in free energy along the path, from the separate reactants, their complex, or any intermediate that is reached before that rise's top. B3LYP-D4, with estimated thermal terms, judges which minima off the path are so reached. But where such a minimum seemed deep enough to raise the barrier, and its way in lay within about 30 kJ/mol of that top, ωB97M-V at 25 °C settles it for all methods. Every method's barrier is along the path that is lowest by ωB97M-V, which needn't be its own lowest. Rates are Eyring's, with no tunnelling or recrossing. The continuum is that of pure water at 25 °C at every temperature, which is a rough stand-in for a hot or concentrated bath, and its own entropy is counted in the energy. Bringing molecules together costs a gas's entropy here, so a barrier from the separate reactants probably grows too fast with temperature, by roughly 15 kJ/mol in 100 K, and these rates give no reliable activation energy."}, "known_errors": "These calculations missed their check against measurements, in every method. On 31 measured rates of molecules in water, ωB97M-V's barriers are 13 kJ/mol (17%) off on average, which is over a hundredfold in rate. It orders 49 of 53 clearly different pairs of molecules' rates rightly, but its differences are about as far off as the measured ones are large. Against 19 etch rates of Si, Ge and their compounds, each taken as one site's barrier, it's 27 kJ/mol (30%) off, and orders only 16 of 21 clear pairs rightly, so it doesn't predict selectivities. Its 22 activation energies are 30 kJ/mol (51%) too low on average. No molecule tested an oxidation, fluoride's attack on Si, or any bond of Si or Ge but Si–O, and nothing tested HfO₂, ZrO₂, a low-k film or any III–V compound but AlN. For metals, ωB97M-V's barriers are 15 kJ/mol (29%) too low on average for eight exchanges on dissolved Al and Ga. Against nine etch rates of metals' oxides they are 44 (54%) too low, and order only 8 of 14 clear pairs rightly. Water's own path also runs in such a bath, so a barrier above water's doesn't mean that this etchant slows the step. In our own tests, three new searches in place of the one, with an earlier and less thorough way of following them up, moved 102 barriers by 4 kJ/mol (6%) on average, 13 of them by over 10, and by at most 26. Converging and vibrating the structures again in a triple-zeta basis on every atom moved 21 smaller cases' barriers by 1.2 kJ/mol (1.4%) on average, and by at most 4. The forces leave out the grid's response. Adding it, on a finer grid, moved 34 structures' free energies by 0.3 kJ/mol on average (0.4% of a typical barrier), and by at most 3.", "separate_reactants": {"about": "The zero of every level is the cluster alone at 1 mol/L, and the etchant together with its waters at 1 mol/L, each in the continuum. Its metal has taken up no more water there, so the other levels include any that it then binds. The etchant's waters are arranged as in a further search, for forms with fewer hydrogen bonds, whose softer vibrations lower the free energy. ", "cluster": {"centre": "Zr6", "centre's_charge": 1.84, "centre's_neighbours": [{"atoms": "Zr6–O5", "group": "O(Zr), which leaves", "length_ang": 1.965, "bond_order": 0.93, "charge": -0.84, "hydrogen_bonds_accepted": 0}, {"atoms": "Zr6–O7", "group": "OH", "length_ang": 2.01, "bond_order": 0.8, "charge": -0.86, "hydrogen_bonds_accepted": 1, "angle_from_the_leaving_atom": 103}, {"atoms": "Zr6–O8", "group": "OH", "length_ang": 1.994, "bond_order": 0.86, "charge": -0.87, "hydrogen_bonds_accepted": 0, "angle_from_the_leaving_atom": 111}, {"atoms": "Zr6–O9", "group": "OH", "length_ang": 1.986, "bond_order": 0.89, "charge": -0.86, "hydrogen_bonds_accepted": 0, "angle_from_the_leaving_atom": 114}], "highest_filled_eV": -10.892, "lowest_empty_eV": 0.507}, "etchant_with_its_waters": {"molecules": "OH⁻ + 6 H₂O", "highest_filled_eV": -10.06}}, "mechanism": "hydrolysis, in which the metal's uptake of water isn't counted as a step of its own", "lowest_path_found": [{"point": "the reactants' complex", "molecules": "Zr₂H₁₃O₁₁⁻ + 3 H₂O", "free_energy_at_25_C_kJ_per_mol": {"ωB97M-V": -126.8, "PBE0-D3(BJ)": -91.7, "r²SCAN-D4": -116.8, "LC-ωPBE-D3(BJ)": -116.1, "ωB97M-V in C-PCM": -185.9}, "energy_without_thermal_terms_by_ωB97M-V_kJ_per_mol": -231.1, "centre": "Zr6", "centre's_charge": 1.72, "centre's_neighbours": [{"atoms": "Zr6–O5", "group": "OH(Zr), which leaves", "length_ang": 2.169, "bond_order": 0.45, "charge": -0.82, "hydrogen_bonds_accepted": 0}, {"atoms": "Zr6–O7", "group": "OH", "length_ang": 2.022, "bond_order": 0.84, "charge": -0.87, "hydrogen_bonds_accepted": 0, "angle_from_the_leaving_atom": 171}, {"atoms": "Zr6–O8", "group": "OH", "length_ang": 2.052, "bond_order": 0.73, "charge": -0.86, "hydrogen_bonds_accepted": 1, "angle_from_the_leaving_atom": 84}, {"atoms": "Zr6–O9", "group": "OH₂", "length_ang": 2.337, "bond_order": 0.3, "charge": -0.75, "hydrogen_bonds_accepted": 0, "angle_from_the_leaving_atom": 81}, {"atoms": "Zr6–O11", "group": "OH", "length_ang": 2.101, "bond_order": 0.63, "charge": -0.9, "hydrogen_bonds_accepted": 1, "angle_from_the_leaving_atom": 82}, {"atoms": "Zr6–O15", "group": "OH", "length_ang": 2.092, "bond_order": 0.64, "charge": -0.87, "hydrogen_bonds_accepted": 1, "angle_from_the_leaving_atom": 93}]}, {"point": "saddle 1", "what": "Between the two ends of its descents, Zr6–O5 breaks.", "unstable_mode_per_cm": "87i", "that_mode_mostly_changes": ["O5–Zr6"], "free_energy_at_25_C_kJ_per_mol": {"ωB97M-V": -78.8, "PBE0-D3(BJ)": -54.4, "r²SCAN-D4": -75.3, "LC-ωPBE-D3(BJ)": -71.8, "ωB97M-V in C-PCM": -133.3}, "energy_without_thermal_terms_by_ωB97M-V_kJ_per_mol": -171.1, "centre": "Zr6", "centre's_charge": 1.75, "centre's_neighbours": [{"atoms": "Zr6–O5", "group": "OH(Zr), which leaves", "length_ang": 3.259, "bond_order": 0.06, "charge": -0.86, "hydrogen_bonds_accepted": 1}, {"atoms": "Zr6–O7", "group": "OH", "length_ang": 2.0, "bond_order": 0.87, "charge": -0.86, "hydrogen_bonds_accepted": 0, "angle_from_the_leaving_atom": 175}, {"atoms": "Zr6–O8", "group": "OH", "length_ang": 2.091, "bond_order": 0.63, "charge": -0.88, "hydrogen_bonds_accepted": 1, "angle_from_the_leaving_atom": 81}, {"atoms": "Zr6–O9", "group": "OH", "length_ang": 2.124, "bond_order": 0.56, "charge": -0.88, "hydrogen_bonds_accepted": 1, "angle_from_the_leaving_atom": 73}, {"atoms": "Zr6–O11", "group": "OH", "length_ang": 2.011, "bond_order": 0.84, "charge": -0.89, "hydrogen_bonds_accepted": 0, "angle_from_the_leaving_atom": 72}, {"atoms": "Zr6–O15", "group": "OH", "length_ang": 2.105, "bond_order": 0.61, "charge": -0.88, "hydrogen_bonds_accepted": 1, "angle_from_the_leaving_atom": 79}]}, {"point": "the products' complex", "molecules": "ZrH₈O₆ + ZrH₇O₆⁻ + 2 H₂O", "free_energy_at_25_C_kJ_per_mol": {"ωB97M-V": -106.1, "PBE0-D3(BJ)": -75.5, "r²SCAN-D4": -100.5, "LC-ωPBE-D3(BJ)": -99.1, "ωB97M-V in C-PCM": -162.1}, "energy_without_thermal_terms_by_ωB97M-V_kJ_per_mol": -192.6, "centre": "Zr6", "centre's_charge": 1.7, "centre's_neighbours": [{"atoms": "Zr6–O5", "group": "OH₂(Zr), which leaves", "length_ang": 4.057, "bond_order": 0, "charge": -0.75, "hydrogen_bonds_accepted": 0}, {"atoms": "Zr6–O7", "group": "OH", "length_ang": 2.043, "bond_order": 0.77, "charge": -0.9, "hydrogen_bonds_accepted": 0}, {"atoms": "Zr6–O8", "group": "OH", "length_ang": 2.049, "bond_order": 0.76, "charge": -0.91, "hydrogen_bonds_accepted": 0}, {"atoms": "Zr6–O9", "group": "OH₂", "length_ang": 2.316, "bond_order": 0.31, "charge": -0.74, "hydrogen_bonds_accepted": 0}, {"atoms": "Zr6–O11", "group": "OH", "length_ang": 2.105, "bond_order": 0.6, "charge": -0.87, "hydrogen_bonds_accepted": 1}, {"atoms": "Zr6–O12", "group": "OH", "length_ang": 2.07, "bond_order": 0.72, "charge": -0.93, "hydrogen_bonds_accepted": 0}, {"atoms": "Zr6–O15", "group": "OH", "length_ang": 2.177, "bond_order": 0.47, "charge": -0.85, "hydrogen_bonds_accepted": 2}]}], "barrier": {"at_25_C_kJ_per_mol": {"ωB97M-V": 47.9, "PBE0-D3(BJ)": 37.3, "r²SCAN-D4": 41.5, "LC-ωPBE-D3(BJ)": 44.3, "ωB97M-V in C-PCM": 52.6}, "range_over_the_methods_kJ_per_mol": 15.3, "that_range_as_percent_of_ωB97M-V's_barrier": 32, "by_ωB97M-V_it_runs": "from the reactants' complex to saddle 1", "its_parts_by_ωB97M-V_kJ_per_mol": {"energy_in_a_vacuum": 72.1, "the_continuum": -12.1, "zero_point_energy": -8.8, "thermal_enthalpy": 0.9, "minus_T_times_entropy": -4.2}, "the_same_rise_by_the_structures'_B3LYP-D4_kJ_per_mol": 40.6, "the_same_rise_in_repeats_kJ_per_mol": {"ωB97M-V/def2-QZVPPD": 48.8, "ωB97M-V by Psi4": 48.2}}, "rates": [{"celsius": 25, "barrier_by_ωB97M-V_kJ_per_mol": 47.9, "log10_of_the_rate_per_second_with_1_mol_per_L_of_etchant": {"ωB97M-V": 4.4, "PBE0-D3(BJ)": 6.3, "r²SCAN-D4": 5.5, "LC-ωPBE-D3(BJ)": 5.0, "ωB97M-V in C-PCM": 3.6}}, {"celsius": 80, "barrier_by_ωB97M-V_kJ_per_mol": 47.6, "log10_of_the_rate_per_second_with_1_mol_per_L_of_etchant": {"ωB97M-V": 5.8, "PBE0-D3(BJ)": 7.4, "r²SCAN-D4": 6.8, "LC-ωPBE-D3(BJ)": 6.4, "ωB97M-V in C-PCM": 5.1}}], "net_reaction": {"about": "That bond's reaction with the neutral reagent, between separate molecules in the continuum with no explicit water, each at 1 mol/L but for water, which is pure. Against eight measured equilibria, ωB97M-V's net reactions are 28 kJ/mol (109%) too favourable for the four in which HF replaces a borate's OH, and 6 (47%) off on average for the rest.", "smiles": "O + [OH][Zr]([OH])([OH])[O][Zr]([OH])([OH])[OH] >> [OH][Zr]([OH])([OH])[OH] + [OH][Zr]([OH])([OH])[OH]", "free_energy_at_25_C_kJ_per_mol": {"ωB97M-V": 3.5, "PBE0-D3(BJ)": 7.0, "r²SCAN-D4": 6.9, "LC-ωPBE-D3(BJ)": 4.0, "CCSD(T)": 14.0, "ωB97M-V in C-PCM": -0.5}, "energy_without_thermal_terms_by_ωB97M-V_kJ_per_mol": 39.0}, "starts_in_the_search": 10935, "doubts": ["Some of these results are doubtful; see the notes after them."], "series": ["M(OH)₃–OM(OH)₃, in which what changes is the element M", "Zr(OH)₃–OZr(OH)₃ with each etchant"], "structures_ang": {"the separate cluster": ["O -2.193 0.197 0.410", "Zr -0.830 1.626 0.613", "O -0.705 2.315 2.484", "O -1.152 3.175 -0.607", "O 0.803 0.642 0.095", "Zr 1.154 -1.198 -0.498", "O -0.678 -2.026 -0.481", "O 2.355 -2.143 0.782", "O 2.017 -1.304 -2.283", "H -1.859 -0.671 0.086", "H -0.730 1.782 3.292", "H -1.416 3.128 -1.537", "H -1.011 -2.685 -1.108", "H 2.250 -2.194 1.743", "H 1.997 -0.644 -2.992"], "the reactants' complex": ["O -2.839 2.037 -1.790", "Zr -1.493 1.154 -0.565", "O -0.413 -0.043 -2.211", "O -1.886 2.214 1.156", "O -0.303 -0.072 0.779", "Zr 1.814 -0.543 0.824", "O 3.778 -0.879 1.168", "O 1.150 -2.482 0.710", "O 1.970 1.781 0.640", "O -1.213 -2.576 -2.833", "O 1.554 -0.095 2.860", "O -1.451 -2.909 -0.162", "O 0.099 2.423 -1.088", "O -2.754 -0.512 -0.414", "O 2.031 -0.327 -1.246", "O 0.334 2.359 2.870", "H -3.736 1.785 -2.044", "H -0.740 -0.943 -2.467", "H -2.440 3.007 1.131", "H 4.307 -0.891 1.976", "H 1.753 -3.239 0.717", "H 1.583 2.179 1.452", "H -0.814 -0.474 1.495", "H 2.328 -0.067 3.439", "H -0.465 -3.073 -3.196", "H -0.537 -2.741 0.174", "H -1.912 -2.028 -0.161", "H 0.473 2.387 -1.980", "H 1.327 2.076 -0.082", "H -1.271 -2.847 -1.878", "H -3.513 -0.610 -1.004", "H 2.546 0.400 -1.622", "H 0.544 -0.172 -1.925", "H 0.663 1.430 2.977", "H -0.471 2.292 2.301"], "saddle 1": ["O -1.792 2.566 -2.411", "Zr -1.636 1.225 -0.893", "O 0.016 0.227 -2.215", "O -2.913 2.162 0.369", "O -0.881 -0.090 0.512", "Zr 2.317 -0.423 1.043", "O 4.265 -0.497 1.490", "O 1.934 -2.304 0.217", "O 1.848 1.621 1.382", "O -1.302 -2.219 -2.483", "O 1.344 -0.916 2.732", "O -1.209 0.338 3.101", "O 0.095 2.526 -0.204", "O -2.917 -0.171 -1.702", "O 2.312 0.232 -0.957", "O -0.612 -2.890 0.110", "H -1.274 2.801 -3.191", "H -0.254 -0.704 -2.396", "H -3.078 1.888 1.282", "H 4.616 -0.851 2.320", "H 2.283 -2.489 -0.667", "H 1.627 1.859 2.294", "H -0.841 -1.060 0.402", "H 0.488 -0.551 3.033", "H -1.071 -2.609 -1.610", "H -1.132 0.227 2.107", "H -1.013 1.272 3.264", "H 0.821 2.180 0.447", "H 0.515 3.141 -0.821", "H -2.006 -1.560 -2.256", "H -3.551 0.084 -2.388", "H 2.563 1.159 -1.083", "H 0.910 0.182 -1.745", "H 0.382 -2.761 0.193", "H -0.854 -3.597 0.726"], "the products' complex": ["O -1.394 3.477 -1.079", "Zr -1.742 1.756 -0.079", "O 0.072 1.031 -1.255", "O -3.199 2.424 1.145", "O -1.720 -0.404 0.519", "Zr 2.133 -1.451 1.233", "O 2.250 -3.452 0.835", "O 3.998 -0.927 0.568", "O 1.972 0.850 1.447", "O -2.203 -0.722 -3.376", "O 0.186 -1.268 2.012", "O 2.773 -1.681 3.188", "O -0.331 1.980 1.475", "O -3.069 0.956 -1.491", "O 1.235 -1.177 -0.730", "O -1.172 -2.290 -1.342", "H -0.881 3.600 -1.889", "H 0.742 1.682 -1.508", "H -3.114 2.836 2.015", "H 1.935 -3.819 -0.003", "H 4.432 -0.066 0.618", "H 1.056 1.309 1.456", "H -1.708 -1.097 -0.192", "H 0.073 -0.914 2.905", "H 3.711 -1.665 3.419", "H -0.974 -0.704 1.151", "H -1.511 -0.261 -3.871", "H -0.629 2.064 2.391", "H 2.563 1.404 0.918", "H -2.524 -0.059 -2.697", "H -3.635 1.593 -1.952", "H -1.468 -1.811 -2.151", "H 0.565 0.152 -1.038", "H -0.248 -1.966 -1.174", "H 1.826 -1.379 -1.470"]}, "notes_on_the_results": {"doubts": ["For the reactants' complex: Psi4's energy in water changes by 0.03 eV on another tiling of its cavity."]}, "run_times": ["search by a learned potential (OrbMol-v2) plus a model of solvation (35 atoms): 876 s on 32 vCPUs (AMD EPYC).", "convergence of saddles, with the descents to their ends, by B3LYP-D4 in C-PCM water, in PySCF (35 atoms): 1,567 s on 16 vCPUs (Intel Xeon).", "relaxation of the lowest candidates by B3LYP-D4 in C-PCM water, in PySCF, 5 runs (35 atoms): 314 to 1,015 s each on 16 vCPUs (AMD EPYC, Intel Xeon).", "search by a learned potential (OrbMol-v2) plus a model of solvation, 5 runs (15 to 35 atoms): 187 to 1,012 s each on 16 vCPUs (AMD EPYC, Intel Xeon).", "vibrations by B3LYP-D4 in C-PCM water, in PySCF, 3 runs (35 atoms): 1,410 to 1,661 s each on 32 vCPUs (AMD EPYC).", "def2-TZVPD single points in PySCF, in four functionals in SMD water, and in ωB97M-V also in C-PCM and a vacuum, 6 runs (35 atoms): 1,375 to 1,873 s each on 8 vCPUs (AMD EPYC, Intel Xeon).", "relaxation of the lowest candidates by B3LYP-D4 in C-PCM water, in PySCF (15 atoms): 233 s on 8 vCPUs (AMD EPYC).", "vibrations by B3LYP-D4 in C-PCM water, in PySCF, 2 runs (15 to 20 atoms): 323 to 340 s each on 16 vCPUs (AMD EPYC).", "relaxation of the lowest candidates by B3LYP-D4 in C-PCM water, in PySCF, 3 runs (3 to 20 atoms): 17 to 267 s each on 4 vCPUs (AMD EPYC).", "search by a learned potential (OrbMol-v2) plus a model of solvation, 2 runs (3 to 9 atoms): 10 to 228 s each on 4 vCPUs (AMD EPYC).", "vibrations by B3LYP-D4 in C-PCM water, in PySCF, 2 runs (3 to 9 atoms): 7 to 128 s each on 4 vCPUs (AMD EPYC).", "ωB97M-V/def2-QZVPPD single point in SMD water, in PySCF, 3 runs (35 atoms): 488 to 625 s each on 32 vCPUs (AMD EPYC, Intel Xeon).", "def2-TZVPD single points in PySCF, in four functionals in SMD water, and in ωB97M-V also in C-PCM and a vacuum, 4 runs (3 to 20 atoms): 18 to 511 s each on 4 vCPUs (AMD EPYC).", "ωB97M-V/def2-QZVPPD single point in SMD water, in PySCF, 2 runs (15 to 20 atoms): 186 to 199 s each on 8 vCPUs (AMD EPYC, Intel Xeon)."]}